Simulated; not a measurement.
{"formula": "AgCd2AlTe4", "space_group": "I-42m", "property": "self-trapping of a carrier as a small polaron", "of": {"carrier": "hole"}, "method": {"name": "r²SCAN+rVV10 supercell at one k-point, searched from several distortions in PBEsol, with the carrier's self-interaction avoided by taking its energy from an orbital of the distorted, neutral cell and its forces from a run with a twentieth of it", "program": "VASP 6.6.1, with our DFT code for the permittivities", "known_error": "In 34 cases in oxides and halides, of which only three were free holes, it agreed with measurement on whether a carrier traps itself."}, "notes": ["A starting distortion around a single atom was calculated for Te and Ag, and for no other element.", "The values leave out spin–orbit coupling.", "The remaining notes are on the crystal's structure and ground state.", "r²SCAN+rVV10 puts Cu's and Ag's filled d levels too high, so such a compound's gap is typically 0.6 to 1.1 eV too narrow, and can close.", "With spin–orbit coupling a gap in r²SCAN+rVV10 is usually too narrow, so it needn't be nearer the real one than the gap without."], "structure": {"cell": {"a": 6.43, "c": 12.526}, "sites": [["Ag", "2a", 0, 0, 0], ["Cd", "4d", 0, 0.5, 0.25], ["Al", "2b", 0, 0, 0.5], ["Te", "8i", 0.2391, 0.2391, 0.3825]], "relaxed_in": "r²SCAN+rVV10", "starting_structure": "a calculated one, made by putting other elements into a structure from the Materials Project or the Crystallography Open Database and relaxing it with the learned potential PET-OMat"}, "values": {"trapping_energy_eV": 0.0}, "ground_state": {"method": "r²SCAN+rVV10", "program": "our DFT code", "energy_above_hull_meV_per_atom": 1, "magnetic_order": "none"}, "notes_on_the_results": {"notes": ["The supercell has 48 atoms, and its images lie 11.9 Å apart. In that cell, at one mean-value k-point, away from Γ, VASP relaxed four starting distortions with PBEsol, in which none bound the hole, and then the likeliest of them with r²SCAN+rVV10. In r²SCAN+rVV10, at that k-point, the undistorted cell's highest filled orbital is 72% on Te, 18% on Ag and 8% on Cd, counting only what lies within spheres about the atoms.", "No self-trapped hole was found. From the likeliest starting structure it spread too far to count as localised in both functionals, even when the forces that it exerts on the atoms were artificially increased. So the trapping energy is given as 0. A large polaron, wider than the cell, isn't ruled out."]}, "run_times": {"this_property": ["Our DFT code, r²SCAN single point, 2 runs (8 atoms): 5 s (32 k-points) and 8 s (147 k-points) on 4 vCPUs.", "Our DFT code, r²SCAN single point with band energies, 2 runs (8 atoms, 32 k-points): 6 s (bands at 3 k-points) and 9 s (bands at 39 k-points) on 4 vCPUs.", "Our DFT code, r²SCAN DFPT Γ-point phonons, permittivity and Born charges with their ground state (8 atoms, 5×5×5 k-mesh, further k-points of its own for the field's response): 63 s on 16 vCPUs (AMD EPYC).", "pydefect, finite-size charge corrections: 2 s on 4 vCPUs (Intel Xeon)."]}}